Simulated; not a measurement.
{"step": "(Cp)* → cyclo[CCHCHCHCH]* + H*", "abbreviations": {"Cp": "cyclopentadienyl, C5H5"}, "face": "Ru(0001)", "about": "Part of a network of reactions for the thermal atomic layer deposition of Ru on itself. The slab was cut from the crystal at rev-vdW-DF2's lattice (a = 2.711, c = 4.276 Å), and is 6.4 Å thick, with its lowest 50% of atoms held. In rev-vdW-DF2's tests of this slab with Cl, CO and an adatom, a finer k-mesh than the energies' moved an energy of adsorption by up to 0.01 eV (0.5%), a wider cell (where the site was the same) by 0.01 eV (0.6%), and more held layers by 0.07 eV (3.3%), where the percentages are of those energies' mean size.", "method": "Plane-wave PAW DFT in our DFT code. rev-vdW-DF2 made the structures and vibrations, from starts that learned potentials proposed, and r²SCAN+rVV10, optB88-vdW and RPBE are single points on those structures. optB88-vdW is close kin to rev-vdW-DF2, so their agreement shows little, and RPBE has no dispersion, so it binds large fragments too weakly. A star marks what is adsorbed. Each fragment is alone in its cell on a clean face, where a film that grows is crowded and rough. Energies are electronic, with no zero-point energy unless they say so. The slab is Ru64, with its lowest 32 atoms held, in a cell of 1.02 nm² by 22.5 Å, with a dipole correction. Its k-mesh is 2×2 shifted for structures and 3×3 shifted for energies, which are extrapolated from a Gaussian smearing of 0.2 eV. Each energy had a search for lower electronic states. rev-vdW-DF2's also tested for a magnet, and the other methods have spin only where it found one. Wavenumbers are with the slab held still, so by the reduced mass the stretch of a bond to one of its atoms is too low, by up to about half where that atom is much the lighter. Reactants and products are each at their lowest found, and apart, from runs that aren't among those timed here. Atoms count as bonded within 1.22 times the sum of their covalent radii plus 0.1 Å, and hollows of different stacking aren't told apart.", "search": "The learned potential PET-MAD began 18 scans and 40 guesses with the bonds half made, and refined the lowest, which it also tried at 24 other places. Another learned potential climbed from 32 copies of the lowest tops. DFT tried 3 of the lowest paths, and a lower one may exist. Moves between sites and conformers are taken to be faster than the step. One calculator jumped between all these structures, which is the likely cause of any warning on its trajectory's energy.", "known_errors": ["Against 15 barriers of small molecules on Ru, Rh, Ir and NiAl, derived from measurements (three are those of functionals that match molecular beams, one of them RPBE), the mean absolute error was 0.41 eV (46% of the mean size) in rev-vdW-DF2, 0.50 (55%) in r²SCAN+rVV10, 0.35 (39%) in optB88-vdW and 0.16 (18%) in RPBE. On average rev-vdW-DF2 put the 7 from the gas 0.56 eV (77%) too low, the 5 splittings on the surface 0.29 eV (31%) too low and the 3 recombinations 0.28 eV (22%) too high. In rev-vdW-DF2, 29 differences between them of over 0.2 eV (0.87 on average) were 58% off, and 86% had the right sign. So rev-vdW-DF2 missed our pass mark (0.2 eV and 25%, with differences under 50% off and 85% right in sign). RPBE met it. Trends between faces are barely tested. No measured case had a halogen, a precursor or a large ligand, or was on Mo or a silicide.", "A random 162 steps were searched again on PET-MAD alone, about three times as hard and from another seed. In rev-vdW-DF2 its top was over 0.1 eV lower (about 14% of a typical barrier) in 24, and that much higher in 11. Only 10 of the lower ones were converged saddles that lead to the products, and those were at most 0.5 eV lower.", "As a test of the program alone, VASP made r²SCAN+rVV10 single points on the same structures for 1099 steps of smaller fragments without spin. Its barriers differed from our DFT code's by a mean 0.004 eV (0.6% of their mean size), and by at most 0.03."], "outcome": "The top is a saddle that was converged on DFT's forces, with a negative curvature along its mode. DFT relaxations from its two sides gave the structures before and after it. Those could stop at 0.05 eV/Å, so either may be a shelf and no true minimum.", "top_above_the_reactants_eV": {"rev-vdW-DF2": 0.89, "r²SCAN+rVV10": 0.9, "optB88-vdW": 0.95, "RPBE": 0.95, "range": "0.06 eV, 7% of their mean size (0.06 eV without RPBE)"}, "reaction_energy_eV": {"rev-vdW-DF2": 0.32, "r²SCAN+rVV10": 0.28, "optB88-vdW": 0.4, "RPBE": 0.4, "range": "0.12 eV, 34% of their mean size (0.12 eV without RPBE)", "signs": "agree"}, "rates": {"about": "By transition-state theory, at kT/h over the highest in free energy of the top and the two sides, with no tunnelling, diffusion or count of equivalent paths. Where two fragments meet, a constant is per site, and is to be multiplied by both coverages. The adsorbate's atoms vibrate harmonically on a rigid slab, with imaginary modes and those under 50 cm⁻¹ raised to that, which understates the entropy of what is loosely bound.", "°C": [200, 300, 400], "forward": {"rev-vdW-DF2_zero_point_change_to_the_top_eV": -0.17, "rev-vdW-DF2_prefactor_over_the_top_at_300_°C_per_s": "5.2e+12", "log10_rate_constant_per_s": {"rev-vdW-DF2": [5.0, 6.4, 7.4], "r²SCAN+rVV10": [4.9, 6.4, 7.4], "optB88-vdW": [4.3, 5.9, 7.0], "RPBE": [4.3, 5.9, 7.0], "range": [0.7, 0.5, 0.4], "range_without_RPBE": [0.7, 0.5, 0.4]}}, "backward": {"rev-vdW-DF2_zero_point_change_to_the_top_eV": -0.03, "rev-vdW-DF2_prefactor_over_the_top_at_300_°C_per_s": "1.6e+13", "log10_rate_constant_per_s": {"rev-vdW-DF2": [7.4, 8.5, 9.2], "r²SCAN+rVV10": [6.9, 8.0, 8.9], "optB88-vdW": [7.5, 8.6, 9.3], "RPBE": [7.5, 8.6, 9.3], "range": [0.6, 0.6, 0.4], "range_without_RPBE": [0.6, 0.6, 0.4]}}}, "in_rev-vdW-DF2": {"apart": {"(Cp)*": "C to 1 Ru (×5)", "cyclo[CCHCHCHCH]*": "C to 3 Ru; C to 1 Ru (×4)", "H*": "H to 3 Ru"}, "along_the_path": {"before": {"eV_against_the_top_on_the_structures_mesh": -0.92, "parting_C1–H2_Å": 1.09, "bonded": "C to 2 Ru; C to 1 Ru (×4)"}, "top": {"eV_against_the_top_on_the_structures_mesh": 0.0, "parting_C1–H2_Å": 1.68, "bonded": "C to 3 Ru; H to 1 Ru; C to 1 Ru (×4)"}, "after": {"eV_against_the_top_on_the_structures_mesh": -0.56, "parting_C1–H2_Å": 3.12, "bonded": "C to 3 Ru; H to 3 Ru; C to 1 Ru (×4)"}}, "at_the_top": {"bonds_to_the_slab_Å": {"C1–Ru(s)": [2.1, 2.38, 2.38], "H2–Ru(s)": [1.67], "C3–Ru(s)": [2.11], "C5–Ru(s)": [2.49], "C7–Ru(s)": [2.49], "C9–Ru(s)": [2.11]}, "own_bonds_Å": {"C1–C3": 1.48, "C3–C5": 1.47, "C5–C7": 1.42, "C1–C9": 1.48, "C7–C9": 1.47}, "bader_charge_e": -0.49, "bader_charges_e": {"C1": -0.24, "C3": -0.14, "C5": -0.1, "C7": -0.1, "C9": -0.14}, "work_function_eV": {"clean": 5.3, "with_it": 4.53}, "d_band_centre_of_the_bonded_atoms_when_clean_eV": -1.46, "largest_move_of_a_slab_atom_Å": 0.23, "wavenumbers_cm-1": "866i 80 149 175 226 264 343 395 595 616 699 730 742 761 777 848 928 946 991 1034 1090 1207 1220 1295 1354 1774 3077 3079 3101 3114", "structure_Å": "C1 0.00 0.00 1.69; H2 -1.45 -0.82 1.89; C3 1.29 -0.63 2.04; H4 1.38 -1.61 2.51; C5 2.24 0.47 2.30; H6 3.22 0.32 2.74; C7 1.53 1.70 2.30; H8 1.90 2.62 2.75; C9 0.11 1.43 2.04; H10 -0.70 2.00 2.51; Ru(s) -1.30 -0.75 0.23; Ru(s) 1.43 -0.76 -0.06; Ru(s) 0.06 1.63 -0.05; Ru(s) 2.74 1.58 0.13"}}, "run_times": ["a search for a fragment's poses with the learned potential PET-MAD (74 atoms): 178 s on 16 vCPUs (AMD EPYC).", "a search for a step's saddles with the learned potential PET-MAD (74 atoms): 981 s on 16 vCPUs (AMD EPYC).", "rev-vdW-DF2 search for a saddle and its ends in our DFT code, with the learned potential PET-MAD choosing the steps, 2 runs (74 atoms): 413 to 797 s each on 16 vCPUs (AMD EPYC, Intel Xeon).", "rev-vdW-DF2 relaxation of a slab in our DFT code (64 atoms): 29 s on 16 vCPUs (AMD EPYC).", "rev-vdW-DF2 single point on a slab in our DFT code, with a search for lower electronic states, 3 runs (64 to 74 atoms): 16 to 310 s each on 16 vCPUs (AMD EPYC).", "r²SCAN+rVV10 single point on a slab in our DFT code, with a search for lower electronic states, 2 runs (64 to 74 atoms): 130 to 139 s each on 16 vCPUs (AMD EPYC).", "optB88-vdW single point on a slab in our DFT code, with a search for lower electronic states, 2 runs (64 to 74 atoms): 32 to 41 s each on 16 vCPUs (AMD EPYC).", "RPBE single point on a slab in our DFT code, with a search for lower electronic states, 2 runs (64 to 74 atoms): 24 to 39 s each on 16 vCPUs (AMD EPYC).", "searches for saddles and their ends with a learned potential, and not DFT (74 atoms): 19 s on one shared H100.", "rev-vdW-DF2 force constants of an adsorbate by finite differences in our DFT code, 2 runs (74 atoms): 343 to 401 s each on 16 vCPUs (AMD EPYC)."]}